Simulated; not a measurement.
{"formula": "Ti7TaN8", "space_group": "Fm-3m", "property": "optical response and colour of a metal", "method": {"name": "r²SCAN", "program": "dft", "known_error": "In our tests on 21 metals, its reflectance near 633 nm missed the measured one by 4 percentage points in the median, but by 19 to 28 in copper, TiN and AuAl₂, and in an earlier test by 38 in VN."}, "notes": ["The spectrum is that of independent particles, without local fields or spin–orbit coupling. The free electrons' damping isn't calculated, but taken as 0.1 eV. The transitions between bands are smeared by 0.1 eV, and their lifetimes, which would smooth peaks and dips, are left out.", "A reflectance is a flat surface's at normal incidence, and the colour is that of its mirror reflection in daylight. They and ε are means over polarisations. The film is free-standing and has that mean ε, and the sunlight is AM1.5G. The sphere is far smaller than the wavelength, and a value for a range is a mean over photon energy. The dip is the lowest clear local minimum from 390 to 750 nm, and its place is only rough.", "The lowest plasmon is taken as the first energy at which ε₁ rises through zero with an ε₂ under 2, or under 5 if that zero is sharp. The strongest peak of energy loss can lie far higher."], "structure": {"cell": {"a": 8.513}, "sites": [["Ti", "4a", 0, 0, 0], ["Ti", "24d", 0, 0.25, 0.25], ["Ta", "4b", 0.5, 0.5, 0.5], ["N", "8c", 0.25, 0.25, 0.25], ["N", "24e", 0.2483, 0, 0]], "relaxed_in": "r²SCAN", "starting_structure": "an ordered model of a disordered alloy, made by putting other elements into a structure from the Materials Project or the Crystallography Open Database and relaxing it with the learned potential PET-OMat"}, "values": {"unscreened_plasma_energy_of_free_electrons_eV": 7.86, "lowest_plasmon_eV": 2.95, "interband_onset_eV": null, "width_of_clear_window_above_plasmon_eV": 0.0, "reflectance_percent": {"450 nm": 41, "550 nm": 80, "633 nm": 90, "650 nm": 91}, "permittivity_at_633_nm": {"ε1": -12, "ε2": 2.5}, "dip_in_reflectance": {"wavelength_nm": 400, "reflectance_percent": 12}, "interband_ε2": {"0.5 eV": 32, "0.75 eV": 13, "1 eV": 6.1, "1.25 eV": 4.4, "1.5 eV": 2.8, "2 eV": 1.6, "3 eV": 2.0, "5 eV": 5.2}, "plasmonic_quality_−ε1/ε2_at_633_nm": 4.8, "colour_CIELAB": {"L*": 92, "a*": -5, "b*": 33, "C*": 34}, "sunlight_absorbed_by_an_opaque_piece_percent": 19, "daylight_through_a_10_nm_film_percent": 66, "absorption_of_a_small_sphere_in_water_um2_per_um3": {"400 to 700 nm": 50, "700 to 1350 nm": 1.1}, "mean_interband_ε2_from_800_to_2500_nm": 9.9}, "ground_state": {"method": "r²SCAN", "program": "dft", "energy_above_hull_meV_per_atom": 30, "magnetic_order": "none"}, "notes_on_the_results": {"notes": ["With the transitions between bands, the lowest plasmon lies at 2.95 eV, where the mean ε₁ rises through zero and ε₂, with the free electrons' part, is 2.2. With such a loss a zero counts only if its width is under a fifth of its energy, and this one's width is 0.57 eV.", "Up to 8 eV, the mean ε₂ of the transitions between bands has a local peak of 9.7 at 7.1 eV. It is already over 1 at 0.3 eV, the lowest energy that is looked at, so no onset is given. It is over 1 at the plasmon, so no clear window, in which it would stay under 1, opens there.", "Between 0.5 and 5 eV, a small sphere of it in water absorbs with its most prominent peak at 2.56 eV, where its cross-section for each volume is 121 μm² per μm³ and ε is −3.3 + 2.2i. The sphere's plasmon needs ε₁ near −3.5 and a small ε₂."]}, "run_times": {"this_property": ["r²SCAN single point with independent-particle optics (16 atoms, 7×7×7 k-mesh, 93 empty bands): 13 min on 4 vCPUs (AMD EPYC)."]}}